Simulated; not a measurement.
{"material": "Mg₅Ga₂ on SiGe(001)", "family": "metallic compounds on silicon and germanium", "design": {"semiconductor": "SiGe", "face": "(001)", "contact": "Mg5Ga2"}, "name": "Mg₅Ga₂ on SiGe(001)", "semiconductor": "SiGe", "semiconductor_face": "(001)", "contact": "Mg5Ga2", "contact_structure": "relaxed from COD 1522852", "contact_space_group": "Ibam", "spin": "none, so any magnetic order is left out", "terminating_element": null, "segregated_element": null, "method": "Periodic cells of alternating semiconductor and contact, each with two interfaces and its own orientation of the contact, which takes the strain. The learned potential PET-MAD chose each cell's endings and arrangement. Our DFT code then relaxed all but the semiconductor's middle in r²SCAN (PAW, 480 eV). A barrier joins r²SCAN's Fermi level to the bulk's HSE06 band edges through the electrostatic potential in that middle, with spin–orbit coupling in the valence edge. It and the interface energy are means of the cell's two interfaces. The interface energy is against the bulk semiconductor and the strained contact, whose strain energy is the learned potential's, at the chemical potentials given, which are in the middle of any range that is left free, and against the pure element for any added atoms. That with no reservoir has each cell at the potentials that favour it least, of those that the two crystals allow. A relaxation has settled once its forces are under 0.12 eV/Å and the next step promises under 0.03 eV, or once they are under 0.35 eV/Å and two steps have gained under 0.03 eV.", "check_against_measurements": {"summary": "This method failed its comparison with measurements on such contacts. Against published barriers of 12 compound contacts on Si and Ge, half of them sputtered nitrides and most with one reading, it was 0.30 eV off (root mean square). The difference between two contacts was 0.36 eV off, which is worse than the 0.26 eV of predicting none, and had the right sign in only 7 of 18 pairs that differ by 0.2 eV or more. Three of the nitrides, including the worst miss, had an amorphous layer at the interface, which the calculation lacks, but it fails without them too. SiGe and interface energies are unchecked. So these values are this method's, and aren't known to be a real contact's.", "properties": {}}, "notes": ["with one cell, the barrier is that of the arrangement found, and another search could give a different one", "every interface is clean and at 0 K; the search lets the outer 3 to 4 Å of each crystal mix, which for a reactive metal can take up most or all of the contact, as that may be only 11 Å thick", "the search is short and can miss the lowest arrangement, and the barriers have no image lowering or band bending", "the k-mesh is shifted to leave out the zone's centre, so states at a band's very edge aren't sampled; a negative barrier means that the Fermi level lies in the band, and its size is rough", "VASP supplied the band edges' small steps from the k-mesh to the true extrema, and the spin–orbit shift", "SiGe is an ordered crystal, which stands for the alloy with equal parts"], "electron_barrier_eV": 0.49, "hole_barrier_eV": 0.54, "hse06_band_gap_eV": 1.03, "interface_energy_J_per_m2": 0.61, "interface_energy_with_no_reservoir_J_per_m2": 0.62, "values_are": "means over the cells", "cells_without_a_result": 0, "barrier_standard_error_eV": 0.14, "barrier_standard_error_is": "from the 0.14 eV by which such a contact's cells usually scatter", "chemical_potentials_against_the_elements_eV": {"Si": 0.01, "Ge": 0.01, "Mg": -0.1, "Ga": -0.26}, "cells": [{"contact_face": "(110)", "contact_strains_percent": [5.6, -4.4], "area_angstrom2": 92.2, "formula": "Ga16Ge54Mg42Si48", "electron_barrier_eV": 0.49, "hole_barrier_eV": 0.54, "interface_energy_J_per_m2": 0.61, "depth_of_the_deepest_atom_whose_bonding_differs_from_the_bulks_angstrom": 4.0, "k_mesh": [4, 2, 1], "largest_force_eV_per_angstrom": 0.097, "relaxation_settled": true, "thickest_mixed_layer_angstrom": 0.8, "contact_atoms": 58, "contact_atoms_over_3.6_angstrom_from_the_semiconductors": 32, "structure_from_the_learned_potential": {"lattice_angstrom": [[-7.841, 0.0, 0.0], [-3.921, -11.762, 0.0], [-4.672, -4.49, 36.351]], "species": ["Mg", "Ga", "Ga", "Mg", "Mg", "Mg", "Mg", "Mg", "Mg", "Mg", "Ga", "Ga", "Mg", "Mg", "Ge", "Mg", "Ge", "Ge", "Ge", "Ge", "Mg", "Si", "Si", "Si", "Si", "Si", "Si", "Ge", "Ge", "Ge", "Ge", "Ge", "Ge", "Si", "Si", "Si", "Si", "Si", "Si", "Ge", "Ge", "Ge", "Ge", "Ge", "Ge", "Si", "Si", "Si", "Si", "Si", "Si", "Ge", "Ge", "Ge", "Ge", "Ge", "Ge", "Si", "Si", "Si", "Si", "Si", "Si", "Ge", "Ge", "Ge", "Ge", "Ge", "Ge", "Si", "Si", "Si", "Si", "Si", "Si", "Ge", "Ge", "Ge", "Ge", "Ge", "Ge", "Si", "Si", "Si", "Si", "Si", "Si", "Ge", "Ge", "Ge", "Ge", "Ge", "Ge", "Si", "Si", "Si", "Si", "Si", "Si", "Ge", "Ge", "Ge", "Ge", "Ge", "Ge", "Si", "Si", "Si", "Si", "Si", "Si", "Ge", "Ge", "Ge", "Ge", "Ge", "Ge", "Mg", "Mg", "Ge", "Ga", "Ga", "Mg", "Mg", "Mg", "Mg", "Mg", "Mg", "Ga", "Mg", "Ga", "Mg", "Mg", "Mg", "Ga", "Ga", "Mg", "Mg", "Mg", "Mg", "Mg", "Mg", "Ga", "Ga", "Mg", "Mg", "Mg", "Mg", "Ga", "Ga", "Mg", "Mg", "Mg", "Mg", "Mg", "Mg", "Ga", "Ga", "Mg", "Mg"], "cartesian_positions_angstrom": [[-8.506, -8.269, -13.902], [-10.123, -10.865, -13.805], [-8.03, -5.146, -13.566], [-6.338, -2.043, -13.684], [-7.607, -11.59, -12.772], [-3.574, -8.621, -12.829], [-1.654, -2.783, -12.677], [-5.562, -6.229, -12.738], [-2.636, -5.711, -12.666], [-4.634, -11.444, -12.475], [-6.375, -8.942, -12.357], [-4.468, -3.515, -12.256], [-9.961, -11.485, -11.038], [-7.055, -4.174, -11.134], [-7.928, -1.726, -10.589], [-7.976, -7.091, -10.951], [-3.922, -1.638, -10.58], [-3.857, -6.903, -10.482], [-7.752, -9.864, -10.392], [-3.933, -9.497, -10.262], [-3.885, -4.246, -9.754], [-5.949, -6.031, -9.335], [-9.673, -5.994, -9.237], [-5.919, -1.913, -9.119], [-1.967, -1.87, -9.09], [-9.737, -9.717, -8.925], [-5.884, -9.818, -8.91], [-1.946, -3.941, -7.738], [-5.886, -3.991, -7.747], [-9.786, -11.76, -7.607], [-5.936, -7.796, -7.631], [-9.784, -7.742, -7.566], [-1.944, -0.018, -7.563], [-7.84, -7.825, -6.207], [-7.835, -3.937, -6.296], [-3.95, -7.823, -6.254], [-3.919, -3.928, -6.292], [-3.915, -0.006, -6.22], [0.022, -0.003, -6.22], [-7.841, -5.881, -4.852], [-7.841, -1.96, -4.852], [-3.921, -5.881, -4.852], [-3.921, -1.96, -4.852], [-7.841, -9.802, -4.852], [-3.921, -9.802, -4.852], [-5.881, -9.802, -3.465], [-5.881, -5.881, -3.465], [-9.802, -9.802, -3.465], [-1.96, -5.881, -3.465], [-1.96, -1.96, -3.465], [-5.881, -1.96, -3.465], [-5.881, -7.841, -2.079], [-5.881, -3.921, -2.079], [-9.802, -7.841, -2.079], [-1.96, -3.921, -2.079], [-5.881, -11.762, -2.079], [-9.802, -11.762, -2.079], [-3.921, -11.762, -0.693], [-3.921, -7.841, -0.693], [-7.841, -11.762, -0.693], [-7.841, -7.841, -0.693], [-7.841, -3.921, -0.693], [-3.921, -3.921, -0.693], [-3.921, -9.802, 0.693], [-3.921, -5.881, 0.693], [-7.841, -9.802, 0.693], [-7.841, -5.881, 0.693], [-7.841, -1.96, 0.693], [-3.921, -1.96, 0.693], [-5.881, -1.96, 2.079], [-9.802, -9.802, 2.079], [-1.96, -1.96, 2.079], [-5.881, -9.802, 2.079], [-5.881, -5.881, 2.079], [-1.96, -5.881, 2.079], [-9.802, -11.762, 3.465], [-9.802, -7.841, 3.465], [-5.881, -11.762, 3.465], [-5.881, -7.841, 3.465], [-5.881, -3.921, 3.465], [-1.96, -3.921, 3.465], [-3.921, -3.921, 4.852], [-7.841, -11.762, 4.852], [-7.841, -3.921, 4.852], [-3.921, -11.762, 4.852], [-3.921, -7.841, 4.852], [-7.841, -7.841, 4.852], [-3.908, -1.962, 6.247], [-7.832, -9.801, 6.25], [-7.846, -1.963, 6.25], [-3.93, -9.801, 6.241], [-3.938, -5.881, 6.24], [-7.833, -5.884, 6.238], [-1.965, -5.836, 7.595], [-9.809, -9.793, 7.616], [-5.875, -2.011, 7.622], [-1.959, -1.948, 7.668], [-5.888, -5.921, 7.659], [-5.874, -9.797, 7.666], [-5.912, -0.027, 8.951], [-9.769, -7.79, 8.949], [-1.945, -3.92, 9.04], [-5.879, -3.967, 9.043], [-5.9, -11.743, 9.084], [-5.848, -7.868, 9.105], [-7.943, -11.742, 10.43], [-11.727, -11.776, 10.451], [-7.83, -3.99, 10.455], [-7.887, -7.818, 10.442], [-3.908, -4.036, 10.429], [-3.801, -7.787, 10.468], [-4.174, -2.022, 11.698], [-8.571, -9.764, 11.749], [-7.843, -2.014, 11.852], [-3.462, -9.823, 11.844], [-7.794, -5.906, 11.912], [-3.562, -5.85, 12.007], [-5.962, -10.834, 12.657], [-5.498, -7.68, 12.695], [-2.212, -1.875, 13.129], [-5.861, -2.233, 13.502], [-7.62, -8.903, 13.912], [-6.104, -5.104, 14.041], [-9.369, -5.988, 14.044], [-11.257, -11.711, 14.237], [-10.358, -8.899, 14.308], [-8.311, -11.633, 14.472], [-8.302, -3.053, 14.652], [-3.956, -6.71, 15.112], [-3.593, -3.561, 15.1], [-1.833, -0.548, 15.338], [-5.47, -9.353, 15.464], [-8.285, -7.992, 16.359], [-6.091, -1.847, 16.266], [-7.938, -5.033, 16.451], [-9.876, -10.614, 16.593], [-5.499, -5.99, 17.182], [-7.426, -11.798, 17.406], [-3.499, -8.384, 17.615], [-1.563, -2.564, 17.483], [-2.559, -5.491, 17.511], [-4.453, -11.314, 17.693], [-6.216, -8.912, 18.134], [-4.264, -3.108, 17.903], [-6.851, -3.656, 18.715], [-8.802, -9.521, 18.956], [-5.906, -0.709, 19.032], [-7.802, -6.57, 19.01], [-0.631, -1.369, 19.807], [-2.564, -7.12, 19.91], [-4.354, -4.805, 20.23], [-6.254, -10.666, 20.372], [-3.382, -1.864, 20.278], [-5.271, -7.728, 20.557], [-9.195, -4.304, 20.543], [-11.147, -10.148, 20.64], [-6.755, -5.454, 21.491], [-8.717, -11.317, 21.323], [-6.481, -2.473, 21.498], [-8.39, -8.103, 21.569]]}, "structure_relaxed_in_r2scan": {"lattice_angstrom": [[-7.841, 0.0, 0.0], [-3.921, -11.762, 0.0], [-4.624, -4.394, 36.369]], "species": ["Mg", "Ga", "Ga", "Mg", "Mg", "Mg", "Mg", "Mg", "Mg", "Mg", "Ga", "Ga", "Mg", "Mg", "Ge", "Mg", "Ge", "Ge", "Ge", "Ge", "Mg", "Si", "Si", "Si", "Si", "Si", "Si", "Ge", "Ge", "Ge", "Ge", "Ge", "Ge", "Si", "Si", "Si", "Si", "Si", "Si", "Ge", "Ge", "Ge", "Ge", "Ge", "Ge", "Si", "Si", "Si", "Si", "Si", "Si", "Ge", "Ge", "Ge", "Ge", "Ge", "Ge", "Si", "Si", "Si", "Si", "Si", "Si", "Ge", "Ge", "Ge", "Ge", "Ge", "Ge", "Si", "Si", "Si", "Si", "Si", "Si", "Ge", "Ge", "Ge", "Ge", "Ge", "Ge", "Si", "Si", "Si", "Si", "Si", "Si", "Ge", "Ge", "Ge", "Ge", "Ge", "Ge", "Si", "Si", "Si", "Si", "Si", "Si", "Ge", "Ge", "Ge", "Ge", "Ge", "Ge", "Si", "Si", "Si", "Si", "Si", "Si", "Ge", "Ge", "Ge", "Ge", "Ge", "Ge", "Mg", "Mg", "Ge", "Ga", "Ga", "Mg", "Mg", "Mg", "Mg", "Mg", "Mg", "Ga", "Mg", "Ga", "Mg", "Mg", "Mg", "Ga", "Ga", "Mg", "Mg", "Mg", "Mg", "Mg", "Mg", "Ga", "Ga", "Mg", "Mg", "Mg", "Mg", "Ga", "Ga", "Mg", "Mg", "Mg", "Mg", "Mg", "Mg", "Ga", "Ga", "Mg", "Mg"], "cartesian_positions_angstrom": [[-8.512, -8.287, -13.943], [-10.169, -10.905, -13.861], [-8.029, -5.218, -13.573], [-6.325, -2.064, -13.765], [-7.628, -11.62, -12.835], [-3.587, -8.678, -12.822], [-1.641, -2.813, -12.712], [-5.576, -6.279, -12.76], [-2.674, -5.751, -12.758], [-4.678, -11.487, -12.486], [-6.444, -8.992, -12.35], [-4.472, -3.466, -12.288], [-9.98, -11.455, -11.094], [-7.006, -4.151, -11.19], [-7.933, -1.715, -10.569], [-8.013, -7.038, -11.026], [-3.878, -1.594, -10.577], [-3.863, -6.911, -10.482], [-7.761, -9.889, -10.376], [-3.938, -9.479, -10.222], [-3.888, -4.256, -9.809], [-5.982, -6.048, -9.368], [-9.662, -6.011, -9.238], [-5.896, -1.903, -9.127], [-1.965, -1.876, -9.058], [-9.736, -9.71, -8.9], [-5.892, -9.831, -8.877], [-1.941, -3.959, -7.736], [-5.878, -3.994, -7.76], [-9.782, -11.766, -7.612], [-5.941, -7.794, -7.631], [-9.797, -7.74, -7.555], [-1.946, -0.029, -7.542], [-7.844, -7.826, -6.202], [-7.829, -3.939, -6.298], [-3.959, -7.825, -6.246], [-3.914, -3.927, -6.288], [-3.918, -0.007, -6.211], [0.024, -0.004, -6.214], [-7.841, -5.881, -4.852], [-7.841, -1.96, -4.852], [-3.921, -5.881, -4.852], [-3.921, -1.96, -4.852], [-7.841, -9.802, -4.852], [-3.921, -9.802, -4.852], [-5.881, -9.802, -3.465], [-5.881, -5.881, -3.465], [-9.802, -9.802, -3.465], [-1.96, -5.881, -3.465], [-1.96, -1.96, -3.465], [-5.881, -1.96, -3.465], [-5.881, -7.841, -2.079], [-5.881, -3.921, -2.079], [-9.802, -7.841, -2.079], [-1.96, -3.921, -2.079], [-5.881, -11.762, -2.079], [-9.802, -11.762, -2.079], [-3.921, -11.762, -0.693], [-3.921, -7.841, -0.693], [-7.841, -11.762, -0.693], [-7.841, -7.841, -0.693], [-7.841, -3.921, -0.693], [-3.921, -3.921, -0.693], [-3.921, -9.802, 0.693], [-3.921, -5.881, 0.693], [-7.841, -9.802, 0.693], [-7.841, -5.881, 0.693], [-7.841, -1.96, 0.693], [-3.921, -1.96, 0.693], [-5.881, -1.96, 2.079], [-9.802, -9.802, 2.079], [-1.96, -1.96, 2.079], [-5.881, -9.802, 2.079], [-5.881, -5.881, 2.079], [-1.96, -5.881, 2.079], [-9.802, -11.762, 3.465], [-9.802, -7.841, 3.465], [-5.881, -11.762, 3.465], [-5.881, -7.841, 3.465], [-5.881, -3.921, 3.465], [-1.96, -3.921, 3.465], [-3.921, -3.921, 4.852], [-7.841, -11.762, 4.852], [-7.841, -3.921, 4.852], [-3.921, -11.762, 4.852], [-3.921, -7.841, 4.852], [-7.841, -7.841, 4.852], [-3.913, -1.961, 6.248], [-7.828, -9.802, 6.246], [-7.849, -1.963, 6.252], [-3.944, -9.801, 6.235], [-3.946, -5.882, 6.236], [-7.838, -5.886, 6.239], [-1.976, -5.838, 7.592], [-9.817, -9.798, 7.588], [-5.878, -2.008, 7.63], [-1.965, -1.945, 7.666], [-5.893, -5.914, 7.661], [-5.879, -9.802, 7.677], [-5.925, -0.011, 8.944], [-9.776, -7.808, 8.924], [-1.957, -3.913, 9.03], [-5.878, -3.97, 9.05], [-5.909, -11.747, 9.101], [-5.86, -7.863, 9.107], [-7.969, -11.762, 10.42], [-11.726, -11.784, 10.453], [-7.846, -3.98, 10.436], [-7.912, -7.829, 10.421], [-3.904, -4.04, 10.441], [-3.795, -7.812, 10.449], [-4.198, -2.026, 11.711], [-8.57, -9.776, 11.754], [-7.84, -2.018, 11.849], [-3.424, -9.825, 11.865], [-7.891, -5.911, 11.875], [-3.284, -5.882, 11.962], [-5.961, -10.833, 12.683], [-5.435, -7.714, 12.747], [-2.21, -1.917, 13.1], [-5.885, -2.209, 13.503], [-7.623, -8.917, 13.905], [-6.214, -5.075, 14.073], [-9.313, -5.985, 14.176], [-11.278, -11.68, 14.264], [-10.397, -8.842, 14.341], [-8.346, -11.644, 14.436], [-8.32, -3.041, 14.668], [-4.025, -6.585, 14.904], [-3.627, -3.542, 15.077], [-1.883, -0.526, 15.273], [-5.465, -9.37, 15.459], [-8.268, -8.016, 16.378], [-6.104, -1.837, 16.256], [-7.933, -5.009, 16.496], [-9.896, -10.566, 16.572], [-5.477, -5.997, 17.16], [-7.407, -11.774, 17.404], [-3.502, -8.38, 17.629], [-1.538, -2.538, 17.508], [-2.556, -5.474, 17.468], [-4.456, -11.304, 17.669], [-6.205, -8.917, 18.136], [-4.247, -3.025, 17.882], [-6.807, -3.655, 18.747], [-8.806, -9.506, 18.968], [-5.886, -0.692, 19.013], [-7.772, -6.559, 18.977], [-0.592, -1.321, 19.79], [-2.512, -7.091, 19.868], [-4.314, -4.777, 20.17], [-6.249, -10.629, 20.37], [-3.344, -1.844, 20.263], [-5.222, -7.718, 20.527], [-9.182, -4.294, 20.532], [-11.152, -10.225, 20.625], [-6.707, -5.404, 21.455], [-8.696, -11.35, 21.303], [-6.444, -2.356, 21.512], [-8.344, -8.003, 21.556]]}}], "run_times": ["structure search with the learned potential PET-MAD (160 atoms): 754 s on 16 vCPUs (AMD EPYC).", "r²SCAN relaxation in our DFT code (160 atoms): 191 s on 16 vCPUs (AMD EPYC).", "r²SCAN single point in our DFT code (160 atoms): 447 s on 16 vCPUs (AMD EPYC)."]}